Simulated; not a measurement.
{"material": "amorphous As₄₅Te₅₅", "family": "selector and phase-change alloys", "design": {"base": "Te", "second": "As", "second_percent": 45, "third": null, "third_percent": 0, "fourth": null, "fourth_percent": 0}, "nominal_atomic_percent": {"As": 45.0, "Te": 55.0}, "method": "One cell of this glass. A learned potential (a NEP) made a melt of about 100 atoms at 1400 K. The DFT code then cooled it on r²SCAN+rVV10's own forces, from 1200 to 300 K at 14 K/ps under 0.3 GPa, at Γ, with large-core PAW datasets, a cutoff of 300 eV, a smearing of 0.15 eV, steps of 12 fs and a loose convergence of the electrons. It then relaxed the atoms and the volume at 0 K, with its usual datasets. One cell's values scatter about the glass's. The load was chosen to bring six trial glasses near their measured densities when a learned potential cooled them. So fast a quench leaves more disorder than a real glass has, and the composition may really crystallise or unmix. The DFT code calculated the cells in r²SCAN+rVV10 at Γ, without spin. A cell counts as relaxed if no force is over 0.15 eV/Å. A learned potential proposes how the ions follow a strain or a field, and directions in which it slides are pinned. That can leave one cell's modulus a fifth too high. The moduli are Voigt's averages, an upper bound. Neighbours are counted within 0.4 Å of the sum of their covalent radii but not across four-membered rings, and their means are over the atoms. The mean bond length averages each kind of bond's median. The formation energy is from the elements' crystals, in the same build and at the same cutoff but on their own k-meshes, with no correction. The electrons' responses are plain r²SCAN's. ε∞ and the Born charges are by perturbation theory, on a shifted 2×2×2 mesh. The spectrum is the DFT code's, of independent electrons on a 2×2×2 mesh, with the empty bands raised by HSE06's shift. Tauc's line is fitted where α is 100,000 to 400,000 per cm. The index is at 1550 nm, from that spectrum alone. The index leaves out the defects' absorption, below the Tauc gap or under 0.25 eV in r²SCAN. From that cut up to the foot of the range of Tauc's fit, or to 0.2 eV above the cut if that is higher, ε₂ is capped by a curve of Tauc's form, (1 − cut/E)², which is scaled to meet the spectrum there, so that ε₂ falls to zero with no step. That shape is a choice. The cut, and the share of ε₂ that the cap keeps, are the whole glass's. A nearly gapless cell's index can be a fifth from the others'. In plain r²SCAN this cell's gap is 0.74 eV at Γ, but 0.56 eV on the spectrum's mesh, so a gap at Γ overstates its band gap.", "check_against_measurements": "None of these values has been checked against measurements.", "atoms_in_the_cell": {"As": 44, "Te": 54}, "density_g_per_cm3": 5.297, "youngs_modulus_gpa": null, "mean_coordination": 2.49, "mean_bond_length_angstrom": 2.637, "formation_energy_ev_per_atom": 0.111, "static_dielectric_constant": 21.938, "refractive_index": 4.045, "tauc_gap_ev": 0.891, "bulk_modulus_gpa": null, "shear_modulus_gpa": null, "electronic_dielectric_constant": 14.898, "hse06_gap_between_levels_at_gamma_ev": 1.066, "failures": [], "structure_relaxed_by_dft": {"cubic_cell_side_angstrom": 14.726, "positions_angstrom": {"As": [[8.831, 3.911, 1.955], [5.402, 6.432, 10.161], [10.025, 4.272, 4.113], [12.991, 9.89, 13.402], [0.686, 9.934, 12.948], [10.635, 2.185, 12.872], [0.698, 7.413, 12.958], [4.536, 4.125, 10.405], [9.218, 2.286, 5.37], [12.51, 5.131, 6.707], [12.39, 8.836, 11.255], [1.546, 6.961, 3.036], [12.638, 13.112, 12.576], [1.857, 5.961, 8.73], [2.857, 3.106, 3.765], [13.65, 6.701, 11.356], [4.144, 3.052, 1.57], [13.118, 7.422, 7.495], [3.17, 7.493, 10.218], [4.829, 13.293, 3.982], [9.432, 11.723, 12.637], [2.804, 0.979, 12.006], [3.858, 9.442, 4.254], [8.056, 13.489, 11.632], [9.286, 0.449, 3.673], [14.601, 13.138, 11.075], [8.231, 11.548, 6.002], [12.257, 14.199, 2.249], [11.454, 1.869, 6.345], [0.204, 7.423, 5.092], [9.362, 10.054, 10.829], [4.986, 0.06, 11.241], [8.004, 11.148, 14.614], [6.479, 1.543, 12.547], [6.051, 0.401, 5.22], [14.707, 13.556, 4.76], [0.03, 7.555, 9.336], [12.243, 0.723, 11.662], [6.568, 6.022, 4.447], [10.197, 8.126, 12.167], [10.753, 1.393, 1.883], [4.182, 10.476, 2.005], [0.433, 10.726, 10.606], [8.896, 6.134, 5.332]], "Te": [[2.423, 4.568, 0.226], [4.599, 2.516, 5.783], [3.174, 0.722, 0.699], [7.122, 9.232, 6.772], [11.85, 12.137, 10.015], [10.308, 5.484, 0.349], [7.772, 2.518, 10.45], [7.439, 8.641, 14.218], [5.444, 5.945, 7.551], [5.378, 12.787, 12.961], [2.079, 12.054, 1.935], [9.668, 6.448, 10.223], [3.275, 5.597, 4.485], [5.847, 14.192, 0.652], [1.972, 13.33, 12.741], [9.428, 0.503, 14.561], [10.117, 8.918, 3.102], [2.14, 1.353, 9.4], [10.95, 2.901, 8.749], [7.194, 0.86, 8.326], [0.423, 1.958, 14.6], [10.388, 14.488, 10.009], [11.048, 14.011, 6.412], [7.112, 12.53, 9.367], [0.064, 10.217, 2.107], [7.223, 12.11, 3.625], [4.049, 11.536, 5.818], [1.903, 4.345, 10.809], [12.829, 6.064, 4.252], [14.682, 3.694, 6.919], [10.592, 10.735, 5.106], [6.85, 9.717, 10.184], [10.646, 7.997, 8.144], [14.27, 9.953, 4.808], [13.483, 7.665, 0.022], [3.456, 8.259, 0.802], [12.333, 3.564, 14.35], [13.972, 14.162, 0.217], [0.311, 4.833, 2.086], [2.99, 11.363, 10.408], [4.913, 8.859, 13.219], [13.594, 13.305, 7.167], [5.158, 3.825, 12.948], [10.394, 10.486, 0.862], [6.896, 5.655, 1.841], [7.98, 4.777, 7.434], [6.469, 8.682, 4.053], [13.677, 2.352, 9.255], [2.054, 0.271, 5.503], [6.935, 1.445, 2.956], [2.468, 13.632, 7.928], [3.437, 9.358, 8.432], [13.702, 0.998, 3.745], [7.929, 4.837, 13.438]]}}, "notes_on_the_results": {"why_null": "Values of youngs_modulus_gpa, bulk_modulus_gpa and shear_modulus_gpa that aren't known to be sound are left out."}, "run_times": ["melt and quench on a learned NEP in LAMMPS, and an anneal on PET-MAD-S 1.6, of which only 4 hot melts are used here, 6 runs (98 to 102 atoms): 725 to 747 s each on 4 vCPUs (Intel Xeon).", "r²SCAN+rVV10 dynamics in the DFT code, for one of a quench's four stages, 16 runs (98 to 102 atoms): 152 to 205 s each on one H100.", "r²SCAN+rVV10 relaxation, 4 runs (98 to 102 atoms): 85 to 304 s each on 8 vCPUs (AMD EPYC, Intel Xeon).", "r²SCAN optical spectrum and HSE06 levels in the DFT code, 4 runs (98 to 102 atoms): 131 to 187 s each on 16 vCPUs (AMD EPYC).", "r²SCAN+rVV10 elastic constants in the DFT code, with the ions' moves proposed by the learned potential PET-MAD-S 1.6, 4 runs (98 to 102 atoms): 182 to 337 s each on 16 vCPUs (AMD EPYC, Intel Xeon).", "r²SCAN response to a field in the DFT code, 3 runs (98 to 102 atoms): 24 to 36 s each on one H100.", "r²SCAN+rVV10 force constants in the DFT code, along moves proposed by the learned potential PET-MAD-S 1.6, 3 runs (98 to 102 atoms): 164 to 203 s each on 16 vCPUs (AMD EPYC, Intel Xeon)."]}